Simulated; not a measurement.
{"formula": "V3Sn", "space_group": "Pm-3n", "property": "formation and cohesive energy", "units": {"formation energy": "eV per atom", "cohesive energy": "eV per atom"}, "notes": ["The measured volume is a single paper's, mostly at room temperature, and other papers' can differ from it by 1 or 2%.", "These energies are for 0 K, without zero-point motion, and without spin–orbit coupling unless their method names it.", "The starting structure is a measured one from the Crystallography Open Database, with 8 atoms in the primitive cell.", "Each ground state has the lowest of a few collinear magnetic orders, which needn't be the real crystal's.", "A method without structure_from relaxed the crystal itself. Its time sums all of its runs on this crystal, with any search of magnetic orders. A method with structure_from starts from that ground state, whose runs its time leaves out, and so does one with relaxed_again_from, which then relaxes the crystal by its own method. Runs on elements and free atoms, which many crystals share, are mostly left out too. Machines differ, so like runs' times can differ severalfold. K-points are counted before symmetry."], "notes_on_several_methods": [{"methods": ["r²SCAN", "r²SCAN+D3", "r²SCAN+D4", "r²SCAN, corrected for spin–orbit coupling"], "note": "r²SCAN puts grey tin, the reference for Sn, too far below white tin, so a metal's formation energy can be about 0.1 eV too high for each Sn atom."}], "calculated": {"learned potentials": [{"method": "MACE-MPA-0 (a learned potential that was trained on PBE), at its own relaxed structure and not DFT's", "program": "UPET 0.3.1; MACE 0.3.16; ASE 3.30", "values": {"formation energy": -0.059}, "vCPU_hours": 0.22, "longest_run": "The learned potentials MACE-MPA-0, PET-MAD, PET-OMat and PET-OMATPES, relaxation in each (16 atoms): 26 s on 4 vCPUs (AMD EPYC)", "time_is_shared_with": ["PET-OMATPES", "PET-OMat"]}, {"method": "PET-OMat (a learned potential that was trained on PBE), at its own relaxed structure and not DFT's", "program": "UPET 0.3.1; MACE 0.3.16; ASE 3.30", "values": {"formation energy": -0.072}, "vCPU_hours": 0.22, "longest_run": "The learned potentials MACE-MPA-0, PET-MAD, PET-OMat and PET-OMATPES, relaxation in each (16 atoms): 26 s on 4 vCPUs (AMD EPYC)", "time_is_shared_with": ["PET-OMATPES", "MACE-MPA-0"]}, {"method": "PET-OMATPES (a learned potential that was trained on r²SCAN), at its own relaxed structure and not DFT's", "program": "UPET 0.3.1; MACE 0.3.16; ASE 3.30", "values": {"formation energy": -0.108}, "vCPU_hours": 0.22, "longest_run": "The learned potentials MACE-MPA-0, PET-MAD, PET-OMat and PET-OMATPES, relaxation in each (16 atoms): 26 s on 4 vCPUs (AMD EPYC)", "time_is_shared_with": ["PET-OMat", "MACE-MPA-0"]}], "the local density approximation": [{"method": "LDA", "program": "our DFT code", "notes": ["Its PAW files were made for PBE, and in tests two programs' LDA formation energies typically differed by 0.01 eV per atom, and by 0.02 in oxides."], "values": {"formation energy": -0.101}, "volume_above_measured_percent": -7.0, "magnetic_order": "none", "vCPU_hours": 0.19, "longest_run": "Our DFT code, LDA single point (16 atoms, 250 k-points, spin-polarised, light settings): 31 s on 4 vCPUs (AMD EPYC)"}], "GGAs": [{"method": "AM05", "program": "VASP 6.6.1", "values": {"formation energy": -0.12}, "volume_above_measured_percent": -4.5, "magnetic_order": "none"}, {"method": "BLYP", "program": "our DFT code", "values": {"formation energy": 0.076}, "volume_above_measured_percent": 3.3, "magnetic_order": "none", "vCPU_hours": 0.12, "longest_run": "Our DFT code, BLYP single point (16 atoms, 128 k-points, spin-polarised, light settings): 16 s on 4 vCPUs (AMD EPYC)"}, {"method": "PBE", "program": "VASP 6.6.1", "values": {"formation energy": -0.064}, "volume_above_measured_percent": -0.5, "magnetic_order": "none"}, {"method": "PBE", "program": "our DFT code", "values": {"formation energy": -0.064}, "volume_above_measured_percent": -0.5, "magnetic_order": "none", "vCPU_hours": 0.15, "longest_run": "Our DFT code, PBE single point with band energies (8 atoms, 500 k-points, bands at 100 k-points): 22 s on 4 vCPUs (AMD EPYC)"}, {"method": "PBEsol", "program": "our DFT code", "values": {"formation energy": -0.104}, "volume_above_measured_percent": -4.2, "magnetic_order": "none", "vCPU_hours": 0.18, "longest_run": "Our DFT code, PBEsol single point (16 atoms, 5×5×5 k-mesh, spin-polarised, light settings): 16 s on 4 vCPUs (AMD EPYC)"}, {"method": "PBEsol", "program": "VASP 6.6.1", "values": {"formation energy": -0.104}, "volume_above_measured_percent": -4.2, "magnetic_order": "none"}, {"method": "revPBE", "program": "our DFT code", "values": {"formation energy": -0.053}, "volume_above_measured_percent": 1.2, "magnetic_order": "none", "vCPU_hours": 0.16, "longest_run": "Our DFT code, revPBE relaxation (8 atoms, 500 k-points, spin-polarised, 5 steps): 21 s on 4 vCPUs (AMD EPYC)"}, {"method": "RPBE", "program": "our DFT code", "values": {"formation energy": -0.048}, "volume_above_measured_percent": 1.9, "magnetic_order": "none", "vCPU_hours": 0.15, "longest_run": "Our DFT code, RPBE relaxation (8 atoms, 500 k-points, spin-polarised, 5 steps): 21 s on 4 vCPUs (AMD EPYC)"}], "GGAs with dispersion forces": [{"method": "BEEF-vdW", "program": "VASP 6.6.1", "values": {"formation energy": -0.042}, "volume_above_measured_percent": -0.1, "magnetic_order": "none"}, {"method": "optB86b-vdW", "program": "VASP 6.6.1", "values": {"formation energy": -0.079}, "volume_above_measured_percent": -2.7, "magnetic_order": "none"}, {"method": "optB88-vdW", "program": "VASP 6.6.1", "values": {"formation energy": -0.039}, "volume_above_measured_percent": -1.4, "magnetic_order": "none"}, {"method": "PBE+D3", "program": "our DFT code", "values": {"formation energy": -0.09}, "volume_above_measured_percent": -4.5, "magnetic_order": "none", "vCPU_hours": 0.23, "longest_run": "Our DFT code, PBE+D3 single point (8 atoms, 7×7×7 k-mesh, spin-polarised, light settings): 13 s on 4 vCPUs (AMD EPYC)"}, {"method": "rev-vdW-DF2", "program": "VASP 6.6.1", "values": {"formation energy": -0.072}, "volume_above_measured_percent": -2.4, "magnetic_order": "none"}, {"method": "revPBE+D3", "program": "our DFT code", "values": {"formation energy": -0.097}, "volume_above_measured_percent": -6.4, "magnetic_order": "none", "vCPU_hours": 0.27, "longest_run": "Our DFT code, revPBE+D3 single point (16 atoms, 250 k-points, spin-polarised, light settings): 51 s on 4 vCPUs (AMD EPYC)"}, {"method": "rVV10", "program": "VASP 6.6.1", "values": {"formation energy": -0.01}, "volume_above_measured_percent": 0.6, "magnetic_order": "none"}, {"method": "vdW-DF-cx", "program": "VASP 6.6.1", "values": {"formation energy": -0.097}, "volume_above_measured_percent": -3.9, "magnetic_order": "none"}, {"method": "vdW-DF2", "program": "VASP 6.6.1", "values": {"formation energy": 0.118}, "volume_above_measured_percent": 5.1, "magnetic_order": "none"}, {"method": "vdW-DF3-opt2", "program": "VASP 6.6.1", "values": {"formation energy": -0.071}, "volume_above_measured_percent": -2.9, "magnetic_order": "none"}, {"method": "BEEF-vdW, with its ensemble's spread", "program": "VASP 6.6.1", "relaxed_again_from": "r²SCAN", "uncertainty_of_the_calculation": {"formation energy": 0.12}, "values": {"formation energy": -0.042}}], "meta-GGAs": [{"method": "r²SCAN", "program": "our DFT code", "values": {"formation energy": -0.147, "cohesive energy": 4.47}, "volume_above_measured_percent": 3.4, "magnetic_order": "antiferromagnetic", "vCPU_hours": 1.3, "longest_run": "Our DFT code, r²SCAN single point (8 atoms, 686 k-points, spin-polarised): 56 s on 4 vCPUs (AMD EPYC)"}, {"method": "r²SCAN", "program": "ABINIT 10.8.3", "values": {"formation energy": -0.148}, "volume_above_measured_percent": 4.0, "magnetic_order": "antiferromagnetic"}, {"method": "r²SCAN+D3", "program": "our DFT code", "values": {"formation energy": -0.15}, "volume_above_measured_percent": 1.0, "magnetic_order": "antiferromagnetic", "vCPU_hours": 1.4, "longest_run": "Our DFT code, r²SCAN+D3 single point (8 atoms, 686 k-points, spin-polarised): 57 s on 4 vCPUs (AMD EPYC)"}, {"method": "r²SCAN+D4", "program": "our DFT code", "values": {"formation energy": -0.162}, "volume_above_measured_percent": 2.4, "magnetic_order": "antiferromagnetic", "vCPU_hours": 1.2, "longest_run": "Our DFT code, r²SCAN+D4 single point (8 atoms, 686 k-points, spin-polarised): 52 s on 4 vCPUs (AMD EPYC)"}, {"method": "r²SCAN+rVV10", "program": "our DFT code", "values": {"formation energy": -0.164, "cohesive energy": 4.73}, "volume_above_measured_percent": 2.2, "magnetic_order": "antiferromagnetic", "vCPU_hours": 1.4, "longest_run": "Our DFT code, r²SCAN+rVV10 single point (8 atoms, 256 k-points, spin-polarised, light settings): 43 s on 4 vCPUs (AMD EPYC)"}, {"method": "SCAN", "program": "VASP 6.6.1", "values": {"formation energy": -0.155}, "volume_above_measured_percent": -3.0, "magnetic_order": "ferromagnetic, too faint to trust", "notes_on_the_results": {"notes": ["Its formation energy is from bcc V (space group Im-3m, ferromagnetic in SCAN, unlike the real metal) and grey Sn (space group Fd-3m)."]}}, {"method": "r²SCAN+rVV10, corrected for spin–orbit coupling", "program": "our DFT code", "structure_from": "r²SCAN+rVV10", "spin_orbit_shift_from": {"formation energy": "r²SCAN+rVV10+SOC in our DFT code", "cohesive energy": "r²SCAN+rVV10+SOC in our DFT code"}, "values": {"formation energy": -0.164}, "vCPU_hours": 1.3, "longest_run": "Our DFT code, r²SCAN+rVV10+SOC single point with density of states (8 atoms, 128 k-points, 1,024-point k-mesh for the density of states): 2.9 min on 16 vCPUs (AMD EPYC)"}, {"method": "r²SCAN, corrected for spin–orbit coupling", "program": "our DFT code", "structure_from": "r²SCAN", "spin_orbit_shift_from": {"formation energy": "r²SCAN+SOC in our DFT code", "cohesive energy": "r²SCAN+SOC in our DFT code"}, "values": {"formation energy": -0.147}, "vCPU_hours": 1.6, "longest_run": "Our DFT code, r²SCAN+SOC single point with band energies (8 atoms, 128 k-points, bands at 12 k-points): 5.7 min on 4 vCPUs (AMD EPYC)"}], "hybrid functionals": [{"method": "HSE06", "program": "our DFT code", "values": {"formation energy": -0.439}, "volume_above_measured_percent": 7.4, "magnetic_order": "antiferromagnetic", "vCPU_hours": 3.8, "longest_run": "Our DFT code, HSE06 relaxation (8 atoms, 5×5×5 k-mesh, spin-polarised, 6 steps): 1.7 min on 16 vCPUs (AMD EPYC)", "notes_on_the_results": {"notes": ["Its formation energy is from bcc V (space group Im-3m, ferromagnetic in the lowest state that our search found in HSE06, unlike the real metal; the moments lower it by about 35 meV per atom) and grey Sn (space group Fd-3m)."]}}, {"method": "HSE06+D3", "program": "our DFT code", "values": {"formation energy": -0.422}, "volume_above_measured_percent": 0.2, "magnetic_order": "antiferromagnetic", "vCPU_hours": 5.1, "longest_run": "Our DFT code, HSE06 single point with band energies (8 atoms, 128 k-points, bands at 11 k-points, spin-polarised): 4.2 min on 16 vCPUs (Intel Xeon)", "notes_on_the_results": {"notes": ["Its formation energy is from bcc V (space group Im-3m, ferromagnetic in the lowest state that our search found in HSE06+D3, unlike the real metal; the moments lower it by about 35 meV per atom) and grey Sn (space group Fd-3m)."]}}, {"method": "HSEsol", "program": "our DFT code", "values": {"formation energy": -0.388}, "volume_above_measured_percent": 3.3, "magnetic_order": "antiferromagnetic", "vCPU_hours": 9.4, "longest_run": "Our DFT code, HSEsol single point (8 atoms, 5×5×5 k-mesh, spin-polarised): 7.5 min on 16 vCPUs (AMD EPYC)", "notes_on_the_results": {"notes": ["Its formation energy is from bcc V (space group Im-3m, ferromagnetic in the lowest state that our search found in HSEsol, unlike the real metal) and grey Sn (space group Fd-3m)."]}}, {"method": "PBE0", "program": "our DFT code", "values": {"formation energy": -0.471}, "volume_above_measured_percent": 7.3, "magnetic_order": "antiferromagnetic", "vCPU_hours": 5.7, "longest_run": "Our DFT code, PBE0 single point (8 atoms, 5×5×5 k-mesh, spin-polarised): 3.6 min on 16 vCPUs (Intel Xeon)", "notes_on_the_results": {"notes": ["Its formation energy is from bcc V (space group Im-3m, ferromagnetic in the lowest state that our search found in PBE0, unlike the real metal) and grey Sn (space group Fd-3m)."]}}, {"method": "r²SCAN0", "program": "our DFT code", "values": {"formation energy": -0.656}, "volume_above_measured_percent": 9.1, "magnetic_order": "antiferromagnetic", "vCPU_hours": 5.3, "longest_run": "Our DFT code, r²SCAN0 single point (8 atoms, 5×5×5 k-mesh, spin-polarised): 4.3 min on 16 vCPUs (Intel Xeon)", "notes_on_the_results": {"notes": ["Its formation energy is from bcc V (space group Im-3m, ferromagnetic in the lowest state that our search found in r²SCAN0, unlike the real metal) and grey Sn (space group Fd-3m)."]}}, {"method": "HSE06, corrected for spin–orbit coupling", "program": "our DFT code", "structure_from": "HSE06", "spin_orbit_shift_from": {"formation energy": "r²SCAN+SOC in our DFT code"}, "values": {"formation energy": -0.439}, "vCPU_hours": 1.1, "longest_run": "Our DFT code, r²SCAN+SOC single point with band energies (8 atoms, 128 k-points, bands at 12 k-points): 5.2 min on 4 vCPUs (AMD EPYC)", "notes_on_the_results": {"notes": ["Its formation energy is from bcc V (space group Im-3m, ferromagnetic in the lowest state that our search found in HSE06, unlike the real metal; the moments lower it by about 35 meV per atom) and grey Sn (space group Fd-3m)."]}}]}, "without_a_value": [{"methods": ["PBE+U in our DFT code"], "why": "Our set-up doesn't run it: PBE+U's Hubbard U and elements' energies were fitted to oxides, and don't hold in an alloy."}, {"methods": ["revTPSS in VASP"], "why": "Our set-up doesn't run it."}, {"methods": ["r²SCAN-L in VASP"], "why": "Our set-up doesn't run it."}, {"methods": ["AFQMC on cohesion, on r²SCAN in our DFT code"], "why": "Our set-up doesn't run it: As it's set up here, AFQMC walks closed shells at one k-point, so it takes only an insulator without moments, and this crystal isn't one."}, {"methods": ["diffusion Monte Carlo on cohesion, on r²SCAN in our DFT code"], "why": "Our set-up doesn't run it: As it's set up here, diffusion Monte Carlo takes only an insulator without moments, and this crystal isn't one."}]}